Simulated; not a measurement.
{"formula": "Ag2CdSnS4", "space_group": "I-42m", "property": "piezoelectric response", "method": {"name": "r²SCAN+rVV10, from the Berry phases and stresses of strained cells, the Born charges and the vibrations at Γ, at 0 K, with the response to a field in r²SCAN", "program": "dft", "known_error": "In our tests of r²SCAN on three crystals like wurtzite, d₃₃ was 2 to 20% from the measured one, and a soft crystal's coefficients, or those whose electrons' and atoms' parts largely cancel, can be much further off."}, "notes": ["The coefficients are the independent ones of one domain, in Voigt's notation, with x along a and y in the plane of a and b. e is for a held strain, and d for a free crystal.", "The values leave out spin–orbit coupling.", "The remaining notes are on the crystal's structure and ground state.", "r²SCAN+rVV10 puts Cu's and Ag's filled d levels too high, so such a compound's gap is typically 0.6 to 1.1 eV too narrow, and can close."], "caution": "The crystal's structure or ground state is in some doubt; see the notes after the results.", "structure": {"cell": {"a": 5.704, "c": 11.89}, "sites": [["Ag", "4d", 0, 0.5, 0.25], ["Cd", "2a", 0, 0, 0], ["Sn", "2b", 0, 0, 0.5], ["S", "8i", 0.24, 0.24, 0.3784]], "relaxed_in": "r²SCAN+rVV10", "starting_structure": "a calculated one from the Alexandria database"}, "values": {"largest_longitudinal_e_C_per_m2": 0.39, "largest_longitudinal_d_pC_per_N": 10.8, "largest_shear_d_pC_per_N": 21.4, "size_of_hydrostatic_d_pC_per_N": 0.0, "largest_longitudinal_g_mV_m_per_N": 116, "largest_thickness_coupling_k2_percent": 1.9, "largest_shear_thickness_coupling_k2_percent": 7.6, "largest_clamped_film_e31f_C_per_m2": 0.44, "largest_harvesting_figure_GPa": 2.2, "e_C_per_m2": {"e14": -0.35, "e36": -0.3}, "d_pC_per_N": {"d14": -21.4, "d36": -13.5}, "elastic_constants_GPa": {"C11": 69.9, "C12": 57.8, "C13": 55.6, "C33": 74.8, "C44": 16.4, "C66": 22.4}}, "ground_state": {"method": "r²SCAN+rVV10", "program": "dft", "energy_above_hull_meV_per_atom": 14, "magnetic_order": "none"}, "notes_on_the_results": {"notes": ["The longitudinal e is largest in size along (x, y, z) = (0.58, 0.58, 0.58), at −0.39 C/m². Of that, +0.66 comes from the electrons with the atoms held, and −1.05 from the atoms' shifts.", "A plate's most nearly longitudinal thickness vibration has a coupling k² of up to 1.9%, with the plate's normal along (x, y, z) = (0.57, 0.57, 0.59). Along it, the static permittivity with the cell held is 9.8, and the stiffness against stretching is 86 GPa. A shear thickness vibration's k² is up to 7.6%, with the normal along the lattice's [110].", "In a film that its substrate holds in the plane, the transverse coefficient e₃₁,f, which is the charge on its faces for a stretch in the plane, is up to 0.44 C/m² in size, with the film's normal along (x, y, z) = (0.58, 0.58, 0.57). The harvesting figure e₃₁,f²/ε is up to 2.2 GPa, with the normal along (x, y, z) = (0.58, 0.58, 0.57), where the film's relative permittivity is 10.1.", "In size, the largest longitudinal d is 10.8 pC/N, along (x, y, z) = (0.58, 0.58, 0.58). The largest voltage coefficient g of a plate with electrodes on its faces, which is d over the free crystal's permittivity, both along its normal, is 116 mV m/N, along (x, y, z) = (0.57, 0.57, 0.59). The largest shear coefficient of any cut is 21.4 pC/N in size, with the field along a, and the shear in the plane normal to the field. The crystal isn't polar, so an equal pressure on all sides gives no polarisation.", "The remaining notes are on the crystal's structure and ground state.", "Another structure of this formula, one from OQMD in space group Pc, lies 7 meV per atom below the crystal."]}, "run_times": {"this_property": ["r²SCAN+rVV10 finite-difference Γ-point phonons with their ground state (8 atoms, 200 k-points): 88 s on 16 vCPUs (AMD EPYC).", "r²SCAN DFPT permittivity and Born charges with their ground state (8 atoms, 200 k-points, 1,344-point k-mesh for the field's response in a reduced basis): 7.1 min on 16 vCPUs (AMD EPYC).", "r²SCAN+rVV10 single point with Berry-phase polarisation (8 atoms, 8×8×8 k-mesh): 82 s on 4 vCPUs (Intel Xeon).", "r²SCAN+rVV10 single point with Berry-phase polarisation, 4 runs (8 atoms, 8×8×8 k-mesh): 18 to 70 s each on 16 vCPUs, summing to 2.1 min.", "Together these used 2.9 vCPU-hours."]}}